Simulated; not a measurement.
{"formula": "TbIrGe2", "space_group": "Immm", "property": "optical response and colour of a metal", "method": {"name": "r²SCAN", "program": "our DFT code", "known_error": "In our tests on 21 metals, its reflectance near 633 nm missed the measured one by 4 percentage points in the median, but by 19 to 28 in copper, TiN and AuAl₂, and in an earlier test by 38 in VN."}, "notes": ["The spectrum is that of independent particles, without local fields or spin–orbit coupling. The free electrons' damping isn't calculated, but taken as 0.1 eV. The transitions between bands are smeared by 0.1 eV, and their lifetimes, which would smooth peaks and dips, are left out.", "A reflectance is a flat surface's at normal incidence, and the colour is that of its mirror reflection in daylight. They and ε are means over polarisations. The film is free-standing and has that mean ε, and the sunlight is AM1.5G. The sphere is far smaller than the wavelength, and a value for a range is a mean over photon energy.", "The 4f electrons of Tb are held in the core, so every transition from or to them is missing.", "The lowest plasmon is taken as the first energy at which ε₁ rises through zero with an ε₂ under 2, or under 5 if that zero is sharp. The strongest peak of energy loss can lie far higher. Over 8 eV ε₁ often grazes zero, so the plasmon can be many eV wide, and another zero could have counted. Its energy hasn't been tested against measurement.", "The remaining notes are on the crystal's structure and ground state.", "Tb is calculated as trivalent, with its 4f electrons held in the core, so their moment and levels are left out. Its PAW file is pslibrary's, regenerated with an added f projector that was set by agreement with VASP.", "The ground state's values with spin–orbit coupling are our DFT code's without it, plus the changes that VASP finds in r²SCAN, since our DFT code can't add it with our PAW files that hold 4f electrons in the core."], "values": {"unscreened_plasma_energy_of_free_electrons_eV": 3.26, "least_unscreened_plasma_energy_over_polarisations_eV": 2.28, "polarisation_of_plasmon_and_onset": "along a", "lowest_plasmon_eV": 17.62, "interband_onset_eV": null, "reflectance_percent": {"450 nm": 44, "550 nm": 43, "633 nm": 42, "650 nm": 42}, "permittivity_at_633_nm": {"ε1": 7.8, "ε2": 14}, "interband_ε2": {"0.5 eV": 47, "0.75 eV": 27, "1 eV": 24, "1.25 eV": 19, "1.5 eV": 15, "2 eV": 14, "3 eV": 14, "5 eV": 11}, "colour_CIELAB": {"L*": 71, "a*": 1, "b*": 0, "C*": 1}, "sunlight_absorbed_by_an_opaque_piece_percent": 51, "daylight_through_a_10_nm_film_percent": 30, "width_of_hyperbolic_range_eV": 0.0, "absorption_of_a_small_sphere_in_water_um2_per_um3": {"400 to 700 nm": 12, "700 to 1350 nm": 7.3}, "mean_interband_ε2_from_800_to_2500_nm": 24}, "structure": {"cell": {"a": 4.27, "b": 8.844, "c": 16.072}, "sites": [["Tb", "4g", 0, 0.2397, 0], ["Tb", "4i", 0, 0, 0.206], ["Ir", "8l", 0, 0.2484, 0.3547], ["Ge", "4i", 0, 0, 0.4225], ["Ge", "4j", 0.5, 0, 0.0767], ["Ge", "8l", 0, 0.3458, 0.201]], "relaxed_in": "r²SCAN", "starting_structure": "a measured one from the Crystallography Open Database"}, "ground_state": {"method": "r²SCAN", "program": "our DFT code", "energy_above_hull_meV_per_atom": 0, "magnetic_order_without_4f_moments": "none"}, "notes_on_the_results": {"notes": ["The free electrons' plasma energy is 3.26 eV (4.6 along a, 2.3 along b and 2.4 along c). The plasmon is given for light polarised along a, where the crystal conducts best. That polarisation's ε₁ first rises through zero at 1.36 eV, but with an ε₂ of 11 that is too damped to count as a plasmon. The lowest zero that is sharp, or has little loss, is the plasmon at 17.62 eV.", "For light polarised along a, the ε₂ of the transitions between bands is already over 1 at 0.3 eV, the lowest energy that is looked at, so no onset is given. A clear window, in which it stays under 1 just above the plasmon, is looked for only where the plasmon lies under 5 eV.", "At 633 nm, depending on the polarisation, it reflects 39% along a, 40% along b and 48% along c, a contrast of 9 points.", "The absorption of a small sphere of it in water has no strong, clear peak between 0.5 and 5 eV, but rises to 44 μm² per μm³ by 5 eV. The sphere's plasmon needs ε₁ near −3.5 and a small ε₂.", "From 4.59 eV to 6.16 eV, ε₁ is negative for one polarisation and positive for another, and that is the widest of several such stretches. But to count as hyperbolic it has to be larger in size than ε₂ in both, and no such range is 0.05 eV wide. Within that stretch it comes nearest at 4.88 eV, where ε is 2.4 + 11i along a, −2.7 + 13i along b and 0.31 + 9.5i along c."]}, "run_times": {"this_property": ["Our DFT code, r²SCAN single point with independent-particle optics (16 atoms, 225 k-points, 242 bands, k·p interpolation between the k-points): 88 s on 16 vCPUs (AMD EPYC)."]}}